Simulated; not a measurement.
{"series": "Capture at the levels of Ga_Hf–La_Hf in Hf₀.₅Zr₀.₅O₂ in hafnia's polar orthorhombic form, with Hf and Zr in alternate (001) planes", "what_changes": "the charge", "about": "These values are gathered from the members' own records, and the series may have further members that aren't given here. A pair of members is compared in the methods that have both. The methods disagree on it if two put it in opposite orders, each by more than any stated margin, and it's otherwise too close to tell if one is within that margin. Signs are counted likewise. A percentage is null where the mean size is within the margin. Agreement between methods doesn't show that they're right.", "quantities": [{"quantity": "the level above the valence band, in eV", "methods_and_checks": ["DFT, in supercells of 120 to 224 sites, with the screened hybrid HSE06, r²SCAN with 1/ε∞ of exact exchange (DD-r²SCAN), the middle-range hybrid HISS and plain r²SCAN. Each has its own band edges and its own curves, along the line between the two charges' minima. A small v is a vacancy. HSE06's levels passed their lab check, missing 55 measured ones, mostly in Si, Ge and GaN, by 0.13 eV on average (10% of the gap), while HISS's and r²SCAN's failed it. HSE06's differences within a host missed by 0.14 eV, nearly their own mean size, its only three in oxides were about 0.4 eV too shallow, and no gate oxide or silicon nitride was checked."], "members": [{"member": "(+1/0)", "note": "Its own record has further notes. It's outside the gap in r²SCAN. The search for starts, in HSE06 or r²SCAN, met a state well under its own lowest Ga_Hf–La_Hf(+1), at this charge or another, in which the host had rearranged further or another defect had formed. That state wasn't taken as a start.", "HSE06": 0.54, "DD-r²SCAN": 0.92, "HISS": 0.99, "r²SCAN": -0.03}, {"member": "(0/-1)", "note": "-1 is never the stable charge. Its own record has further notes.", "HSE06": 1.9, "DD-r²SCAN": 2.11, "HISS": 2.54, "r²SCAN": 0.88}, {"member": "(-1/-2)", "note": "-1 is never the stable charge.", "HSE06": 1.27, "DD-r²SCAN": 1.64, "HISS": 1.73, "r²SCAN": 0.62}], "agreement": {"margin": 0.03, "all methods": {"on_each_member's_sign": {"disagree": 0}, "on_each_pair's_order": {"agree": 3, "disagree": 0}}, "DD-r²SCAN against HSE06": {"on_each_member's_sign": {"agree": 3, "disagree": 0}, "on_each_pair's_order": {"agree": 3, "disagree": 0}, "mean_difference": 0.32, "mean_absolute_difference_as_percent_of_the_mean_size": 25.9, "mean_absolute_difference_in_changes_between_members_as_percent_of_their_mean_size": 12.5}, "HISS against HSE06": {"on_each_member's_sign": {"agree": 3, "disagree": 0}, "on_each_pair's_order": {"agree": 3, "disagree": 0}, "mean_difference": 0.517, "mean_absolute_difference_as_percent_of_the_mean_size": 41.8, "mean_absolute_difference_in_changes_between_members_as_percent_of_their_mean_size": 14.0}, "r²SCAN against HSE06": {"on_each_member's_sign": {"disagree": 0}, "on_each_pair's_order": {"agree": 3, "disagree": 0}, "mean_difference": -0.747, "mean_absolute_difference_as_percent_of_the_mean_size": 60.4, "mean_absolute_difference_in_changes_between_members_as_percent_of_their_mean_size": 33.1}}}, {"quantity": "the mean of the two charges' relaxation energies, in eV", "methods_and_checks": ["DFT, in supercells of 120 to 224 sites, with the screened hybrid HSE06, r²SCAN with 1/ε∞ of exact exchange (DD-r²SCAN), the middle-range hybrid HISS and plain r²SCAN. Each has its own band edges and its own curves, along the line between the two charges' minima. A small v is a vacancy. These missed their lab check: 20 in HSE06, mostly in GaN, were too large by 0.17 eV on average (53% of their mean), as an offset and not a factor, though changes within a host were good to 28%."], "members": [{"member": "(+1/0)", "note": "Its own record has further notes. HSE06's, DD-r²SCAN's and r²SCAN's rest on an extended curve.", "HSE06": 1.3, "DD-r²SCAN": 1.28, "HISS": 1.38}, {"member": "(0/-1)", "note": "-1 is never the stable charge. Its own record has further notes. HSE06's, HISS's and r²SCAN's rest on an extended curve. In r²SCAN the relaxation energy of Ga_Hf–La_Hf(0) is from a calculated point that the curves leave out, where the carrier has partly spread.", "HSE06": 3.33, "DD-r²SCAN": 3.31, "HISS": 3.85}, {"member": "(-1/-2)", "note": "-1 is never the stable charge. r²SCAN's rests on an extended curve.", "HSE06": 1.43, "DD-r²SCAN": 1.5, "HISS": 1.64, "r²SCAN": 1.13}]}, {"quantity": "the classical barrier to capturing an electron, in eV, where the level is in the gap and the curves give one under 2.5", "methods_and_checks": ["DFT, in supercells of 120 to 224 sites, with the screened hybrid HSE06, r²SCAN with 1/ε∞ of exact exchange (DD-r²SCAN), the middle-range hybrid HISS and plain r²SCAN. Each has its own band edges and its own curves, along the line between the two charges' minima. A small v is a vacancy. These missed their lab check: half of 16 in HSE06 were 0.12 to 2.3 eV where the measured activation energy is under 0.09, so a high one doesn't show that the real capture is slow."], "members": [{"member": "(+1/0)", "note": "Its own record has further notes."}, {"member": "(0/-1)", "note": "-1 is never the stable charge. Its own record has further notes. HSE06's, DD-r²SCAN's and HISS's rest on an extended curve.", "HSE06": 0.01, "DD-r²SCAN": 0.0, "HISS": 0.02}, {"member": "(-1/-2)", "note": "-1 is never the stable charge."}]}, {"quantity": "the classical barrier to capturing a hole, in eV, where the level is in the gap and the curves give one under 2.5", "methods_and_checks": ["DFT, in supercells of 120 to 224 sites, with the screened hybrid HSE06, r²SCAN with 1/ε∞ of exact exchange (DD-r²SCAN), the middle-range hybrid HISS and plain r²SCAN. Each has its own band edges and its own curves, along the line between the two charges' minima. A small v is a vacancy. These missed their lab check: half of 16 in HSE06 were 0.12 to 2.3 eV where the measured activation energy is under 0.09, so a high one doesn't show that the real capture is slow."], "members": [{"member": "(+1/0)", "note": "Its own record has further notes. HSE06's and DD-r²SCAN's rest on an extended curve.", "HSE06": 0.09, "DD-r²SCAN": 0.01, "HISS": 0.02}, {"member": "(0/-1)", "note": "-1 is never the stable charge. Its own record has further notes.", "DD-r²SCAN": 0.07, "HISS": 0.07}, {"member": "(-1/-2)", "note": "-1 is never the stable charge. HSE06's, DD-r²SCAN's, HISS's and r²SCAN's rest on an extended curve.", "HSE06": 0.0, "DD-r²SCAN": 0.04, "HISS": 0.02, "r²SCAN": 0.02}]}]}